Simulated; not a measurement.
{"formula": "NaLiIrF6", "space_group": "P-31c", "property": "relaxed structure and formation energy", "method": {"name": "r²SCAN", "program": "Our DFT code, and our DFT code for spin–orbit coupling, in r²SCAN's locally collinear form", "known_error": "On oxides and halides in our tests, it missed measured formation enthalpies by 0.07 eV per atom and volumes by 1% on average. Its competing phases and elements may have used any of our builds. Put on one zero, their energies agreed within 0.13 meV per atom in nine of ten, but about one magnetic run in fifty ended in another state."}, "notes": ["A learned potential took the relaxation's first steps, and DFT finished it. No distortion of lower symmetry was looked for, except any that an order of spins or orbitals brings, so the crystal may be unstable against one.", "The values with spin–orbit coupling rest on a further run, with no atom moved and the spins started along c. All the others leave it out. In our tests on six compounds, our DFT code and VASP differed by 0.01 eV per atom on average in the coupling's effect on the formation energy.", "The hull is built from a list of measured and predicted phases of these elements, in the same method. Most of those were relaxed by a learned potential and then loosely by DFT, which in a few left the potential's cell as it was.", "In our tests the cohesive energies of 22 transition metals missed by 0.4 eV per atom on average, and a compound carries its elements' errors in proportion.", "The formation energy is relative to bcc Na, bcc Li, fcc Ir and F₂ molecules.", "Our list of phases has no other structure of this formula, so none was compared.", "The magnetic orders were compared without spin–orbit coupling, which is strong on Ir, and can change which is lowest.", "r²SCAN can choose the wrong magnetic order, or give one to a crystal that really has none."], "caution": "Some of these results are doubtful; see the notes after them.", "structure": {"cell": {"a": 5.189, "c": 9.748}, "sites": [["Na", "2b", 0, 0, 0], ["Li", "2c", "1/3", "2/3", 0.25], ["Ir", "2d", "2/3", "1/3", 0.25], ["F", "12i", 0.013, 0.3589, 0.6409]], "relaxed_in": "r²SCAN", "before_relaxation": {"source": "a calculated one from the Alexandria database", "space_group": "P-31c", "cell": {"a": 5.3, "c": 9.912}, "sites": [["Na", "2b", 0, 0, 0], ["Li", "2c", "1/3", "2/3", 0.25], ["Ir", "2d", "2/3", "1/3", 0.25], ["F", "12i", 0.0149, 0.3624, 0.6414]]}}, "values": {"formation_energy_eV_per_atom": -2.365, "energy_above_hull_meV_per_atom": 11, "cohesive_energy_eV_per_atom": 4.04, "band_gap_eV": 0.5, "gap_is_direct": false, "least_direct_gap_eV": 0.54, "density_g_per_cm3": 4.91, "volume_Å3_per_atom": 12.63, "magnetic_order": "ferromagnetic", "kind_of_order_is_decided_in_this_method": false, "net_moment_μB_per_formula_unit": 1.0, "formation_energy_with_spin_orbit_eV_per_atom": -2.405, "band_gap_with_spin_orbit_eV": 0.82, "dimensions_of_bonding": 3, "is_polar": false, "nearest_neighbours_Å": {"Ir–F": 1.95, "Li–F": 2.03, "Na–F": 2.29}, "neighbours": {"Na": "6 F at 2.29 Å [NaF₆ octahedron]", "Li": "6 F at 2.03 Å [LiF₆ octahedron, angles 80 to 95°]", "Ir": "6 F at 1.95 Å [IrF₆ octahedron, angles 85 to 93°]", "F": "1 Ir at 1.95 Å, 1 Li at 2.03 Å and 1 Na at 2.29 Å"}, "shortest_distances_of_other_pairs_Å": {"Li–Ir": 3.0, "Na–Li": 3.86, "Na–Ir": 3.86}, "lowest_mixture_of_other_formulas": [{"formula": "Li2IrF6", "space_group": "P4_2/mnm", "share_of_atoms": 0.5, "formation_energy_eV_per_atom": -2.399, "structure_is_by_analogy": true}, {"formula": "Na2IrF6", "space_group": "P4_2/mnm", "share_of_atoms": 0.5, "formation_energy_eV_per_atom": -2.352, "structure_is_from": "OQMD"}], "energy_above_that_mixture_meV_per_atom": 11}, "notes_on_the_results": {"notes": ["The lowest orders that were compared lie within 1 meV per magnetic atom of each other, so in this method the crystal would order only below about 10 K, if at all, unless other pairs of spins couple more strongly.", "Through its 6 F, Na shares corners with 6 Li and 6 Ir. Through its 6 F, Li shares edges with 3 Ir, and corners with 6 Na. Through its 6 F, Ir shares edges with 3 Li, and corners with 6 Na.", "The magnetic order is undecided, since the lowest states are too close to rank with confidence.", "The band gap is indirect, from M to Γ. Both edges of the gap belong to the minority spin. The least direct gap within one spin lies at Γ.", "Without a U, the gap in r²SCAN of a compound with moments on an open d shell can be several times too narrow.", "Spin–orbit coupling takes its largest spin moment from 0.53 to 0.07 μB.", "The two runs' gaps are 0.85 eV with the coupling and 0.52 eV without it, and the gap that is given adds that change to the ground state's own.", "With spin–orbit coupling, Ir's spin density can point many ways within each atom, and r²SCAN has no unique form for that. The run with it takes the locally collinear form, which follows the spin's direction at each point. The gap and Ir's spin can depend strongly on that choice, and on the code. The projected form, which is our DFT code's default and takes only the spin along one axis, tends to give narrower gaps, and the multicollinear form wider ones. None is known to be the most accurate. We haven't tested this form's energies or densities of states against another code."]}, "run_times": {"relaxation_and_ground_state": ["The learned potential PET-MAD, first guess at the structure, which DFT may not use (18 atoms): 15 s on 4 vCPUs (AMD EPYC).", "Our DFT code, r²SCAN single point, 7 runs (18 atoms): from 9 s (75 k-points, light settings) to 21 s (48 k-points, spin-polarised) on 4 vCPUs, summing to 1.9 min.", "Our DFT code, r²SCAN single point, 7 runs (spin-polarised): from 5 s to 23 s (both of those: 18 atoms, 196 k-points) on 16 vCPUs, summing to 80 s.", "Our DFT code, r²SCAN relaxation (18 atoms, 108 k-points, spin-polarised, 6 steps): 12 s on 16 vCPUs (Intel Xeon).", "Our DFT code, r²SCAN single point with band energies, 2 runs (18 atoms, 196 k-points, spin-polarised): 6 s (bands at 9 k-points) and 16 s (bands at 73 k-points) on 16 vCPUs.", "Our DFT code, r²SCAN single point with band energies (18 atoms, 75 k-points, bands at 13 k-points, spin-polarised): 44 s on 4 vCPUs (Intel Xeon).", "Our DFT code, r²SCAN+SOC single point with band energies (18 atoms, 75 k-points, bands at 13 k-points, with a search for the band edges over many further k-points): 3.1 min on 4 vCPUs (Intel Xeon).", "Together these used 54 vCPU-minutes."]}}